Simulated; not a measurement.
{"formula": "Sr2SiO4", "space_group": "P2_1/c", "property": "large polarons", "method": {"name": "r²SCAN, by Fröhlich's model and Feynman's solution of it, from the band masses, the Born charges and the vibrations at Γ", "program": "dft", "known_error": "In our tests on six simple semiconductors and halides, the electrons' coupling lay within 20% of the value that follows from measurements in five (listed by Devreese, arXiv:cond-mat/0004497) and was half of it in CuCl (whose measured phonon we took from memory), and holes, edges of d or f bands and compounds of Pb, Bi or Po weren't tested."}, "notes": ["Masses are in electron masses, at the polar phonons' energy from each band edge, and α is the Fröhlich coupling. The model leaves out short-range forces, which can trap a carrier whatever its α.", "Here k is in the reciprocal vectors of the cell that is given.", "The remaining notes are on the crystal's structure and ground state.", "The gap in r²SCAN is typically 20 to 30% too narrow, by our tests."], "structure": {"cell": {"a": 5.673, "b": 7.089, "c": 11.01, "beta": 117.85}, "sites": [["Sr", "4e", 0.0296, 0.0003, 0.3026], ["Sr", "4e", 0.3135, 0.1579, 0.0767], ["Si", "4e", 0.3395, 0.7212, 0.0813], ["O", "4e", 0.155, 0.6774, 0.6412], ["O", "4e", 0.2429, 0.6816, 0.4292], ["O", "4e", 0.2909, 0.0042, 0.5698], ["O", "4e", 0.3459, 0.2308, 0.8221]], "relaxed_in": "r²SCAN", "starting_structure": "a calculated one from the Materials Project"}, "values": {"electron_frohlich_coupling": 2.74, "electron_polaron_binding_meV": 146, "electron_polaron_mass_m_e": 0.78, "hole_frohlich_coupling": null, "hole_polaron_binding_meV": null, "hole_polaron_mass_m_e": null, "mean_longitudinal_polar_phonon_meV": 51}, "ground_state": {"method": "r²SCAN", "program": "dft", "energy_above_hull_meV_per_atom": 0, "magnetic_order": "none"}, "notes_on_the_results": {"notes": ["ε∞ is 3.07 and ε₀ is 12.3, and 1/ε∞ − 1/ε₀, as a mean over directions, is 0.244. The longitudinal polar modes that screen most lie between 38 and 124 meV. One mean stands for them only roughly.", "Electrons, at Γ: the conductivity mass is 0.44, and α uses ⟨√m⟩² = 0.44. Summed over the polar modes, α is 2.74, and with a mean phonon of 51 meV the length √(ħ/2mω) is 13.0 Å. The polaron is bound by 146 meV, and its mass is 0.78.", "Holes, at the zone-boundary point k = (0.5, 0, 0): the conductivity mass is 2.6, and α uses ⟨√m⟩² = 3.2. Summed over the polar modes, α is 7.43, and with a mean phonon of 51 meV the length √(ħ/2mω) is 4.9 Å. The polaron is bound by 446 meV, and its mass is 150. With the band's anisotropy, the coupling is taken to add to the polaron's mass as α = 8.81 would in a round band. By direction and band, the masses run from about 1.7 to 9.4 or more, so one mass stands for them only roughly. The polaron's binding and mass are unsure, since so strongly coupled a carrier may well trap itself and hop, which a large polaron's model doesn't describe. None of these numbers for the holes counts as a value, since in r²SCAN another valley, or a flat stretch of the band, lies within 0.05 eV of their edge, and the model leaves that out."]}, "run_times": {"this_property": ["r²SCAN DFPT Γ-point phonons, permittivity and Born charges with their ground state (28 atoms, 24 k-points): 7.5 min on 16 vCPUs (AMD EPYC).", "r²SCAN single point with band energies, 2 runs (28 atoms, 24 k-points, bands at 105 k-points): 23 to 28 s each on 16 vCPUs.", "r²SCAN single point with band energies, 2 runs (28 atoms, 24 k-points, bands at 5 k-points): 9 s each on 4 vCPUs (AMD EPYC).", "Together these used 2.3 vCPU-hours."]}}